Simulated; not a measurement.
{"formula": "Y2Co2Al", "space_group": "Immm", "property": "electric field gradients and quadrupole couplings", "method": {"name": "r²SCAN", "program": "dft", "known_error": "In our tests on 74 crystals, none a known magnet or with a U, 83 quadrupole couplings lay typically 10% from the measured ones, but small ones can be far off, and in four salts with nearly degenerate d orbitals Fe's Mössbauer splittings were mostly 1.6 to 3 times too large."}, "notes": ["The gradients are for atoms at rest. Vzz is the tensor's principal value of largest size. A coupling is the size of eQVzz/h, for the isotope's tabulated quadrupole moment Q (Stone, IAEA, INDC(NDS)-0833, 2021).", "The gradients are those of the magnetic state, whose order, uneven filling of the orbitals or slight distortion can give a site a gradient or an asymmetry that the structure's symmetry forbids. Where it makes a site's atoms differ, the largest is given. An NQR line leaves out the hyperfine field of that order, which would split it.", "The remaining notes are on the crystal's structure and ground state.", "r²SCAN puts the magnetic metals Cr, Fe and Co too low in energy beside many of their compounds, so one that has been made can seem unstable, most of all where that element is among its competing phases.", "r²SCAN can give a metal moments that are too large, or that the real one lacks, and can choose the wrong order."], "caution": "Some of these results are doubtful; see the notes after them.", "structure": {"cell": {"a": 4.267, "b": 5.098, "c": 8.788}, "sites": [["Y", "4i", 0, 0, 0.3042], ["Co", "4g", 0, 0.2652, 0], ["Al", "2b", 0, 0.5, 0.5]], "relaxed_in": "r²SCAN", "starting_structure": "a calculated one, made by putting other elements into a structure from the Materials Project or the Crystallography Open Database and relaxing it with the learned potential PET-OMat"}, "values": {"sites": {"Y": {"Vzz_1e21_V_per_m2": 8.06, "asymmetry": 0.88}, "Co": {"Vzz_1e21_V_per_m2": -3.72, "asymmetry": 0.42, "isotope": "59Co", "quadrupole_coupling_size_MHz": 37.8, "highest_NQR_line_MHz": 7.94}, "Al": {"Vzz_1e21_V_per_m2": 2.52, "asymmetry": 0.47, "Vzz_axis": "along c", "isotope": "27Al", "quadrupole_coupling_size_MHz": 8.94, "highest_NQR_line_MHz": 2.58}}}, "ground_state": {"method": "r²SCAN", "program": "dft", "energy_above_hull_meV_per_atom": 8, "magnetic_order": "ferromagnetic", "kind_of_order_is_decided_in_this_method": false}, "notes_on_the_results": {"notes": ["By Löwdin's projections, Al's p orbital along the axis of Vzz holds 0.90 electrons, and the two across it 0.93 each on average. These counts move charge from anions to cations, so they compare only between sites with like neighbours, and to about 0.03 electron. In our tests an imbalance of under 0.2 electron followed the gradient poorly.", "At Y and Co, a coarser mesh of k-points may change the gradient by up to a quarter, or by 0.04 × 10²¹ V/m² where it is small.", "Where the asymmetry is near 1, Vzz's sign and axis say little.", "The remaining notes are on the crystal's structure and ground state.", "The magnetic order is undecided, since the lowest states are too close to rank with confidence."]}, "run_times": {"this_property": ["r²SCAN single point with electric field gradients, 2 runs (5 atoms, spin-polarised): 41 s (2,025 k-points) and 67 s (4,320 k-points) on 16 vCPUs (AMD EPYC).", "r²SCAN single point (5 atoms, 960 k-points, spin-polarised): 65 s on 4 vCPUs (AMD EPYC).", "Together these used 33 vCPU-minutes."]}}